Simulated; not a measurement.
{"formula": "CuMnInSe3", "space_group": "Cm", "property": "relaxed structure and formation energy", "method": {"name": "r²SCAN+rVV10", "program": "dft", "known_error": "On compounds with a large volume per atom in our tests, it missed measured formation enthalpies by 0.06 eV per atom and volumes by 1.7% on average. Its competing phases and elements may have used any of our builds. Put on one zero, their energies agreed within 0.13 meV per atom in nine of ten, but about one magnetic run in fifty ended in another state."}, "notes": ["A learned potential took the relaxation's first steps, and DFT finished it. No distortion of lower symmetry was looked for, except any that an order of spins or orbitals brings, so the crystal may be unstable against one.", "The hull is built from a list of measured and predicted phases of these elements, in the same method. Most of those were relaxed by a learned potential and then loosely by DFT, which in a few left the potential's cell as it was.", "In our tests the cohesive energies of 22 transition metals missed by 0.4 eV per atom on average, and a compound carries its elements' errors in proportion.", "A label such as Se1 counts that element's sites, in the structure's order.", "Our list of phases has no other structure of this formula, so none was compared.", "Its gap is called direct or indirect in the zone of the magnetic cell, which is twice as large as the crystal's primitive cell and folds its bands.", "Without a U, the gap in r²SCAN+rVV10 of a compound with moments on an open d shell can be several times too narrow.", "r²SCAN+rVV10 can choose the wrong magnetic order, or give one to a crystal that really has none."], "values": {"formation_energy_eV_per_atom": -0.644, "energy_above_hull_meV_per_atom": 24, "cohesive_energy_eV_per_atom": 3.7, "band_gap_eV": 0.59, "gap_is_direct": true, "least_direct_gap_eV": 0.59, "density_g_per_cm3": 5.35, "volume_Å3_per_atom": 24.32, "magnetic_order": "antiferromagnetic", "kind_of_order_is_decided_in_this_method": true, "net_moment_μB_per_formula_unit": 0.0, "dimensions_of_bonding": 3, "is_polar": true, "nearest_neighbours_Å": {"Cu–Se": 2.39, "Mn–Se": 2.5, "In–Se": 2.57}, "neighbours": {"Cu": "4 Se (2 at 2.39, 1 at 2.42 and 1 at 2.44 Å) [CuSe₄ tetrahedron, angles 107 to 118°]", "Mn": "4 Se (1 at 2.50, 2 at 2.52 and 1 at 2.55 Å) [MnSe₄ tetrahedron]", "In": "4 Se (1 at 2.57, 1 at 2.60 and 2 at 2.63 Å) [InSe₄ tetrahedron, angles 103 to 112°]", "Se1": "1 Cu at 2.44 Å, 1 Mn at 2.55 Å and 2 In at 2.63 Å", "Se2": "2 Cu at 2.39 Å, 1 Mn at 2.50 Å and 1 In at 2.57 Å", "Se3": "1 Cu at 2.42 Å, 2 Mn at 2.52 Å and 1 In at 2.60 Å"}, "shortest_distances_of_other_pairs_Å": {"Cu–In": 3.99}, "lowest_mixture_of_other_formulas": [{"formula": "CuInSe2", "space_group": "I-42d", "share_of_atoms": 0.667, "formation_energy_eV_per_atom": -0.537, "structure_is_from": "the Materials Project"}, {"formula": "MnSe", "space_group": "P6_3/mmc", "share_of_atoms": 0.333, "formation_energy_eV_per_atom": -0.93, "structure_is_from": "the Materials Project"}], "energy_above_that_mixture_meV_per_atom": 24}, "structure": {"cell": {"a": 13.602, "b": 4.104, "c": 5.775, "beta": 115.13}, "sites": [["Cu", "2a", 0, 0, 0], ["Mn", "2a", 0.3407, 0, 0.3521], ["In", "2a", 0.6657, 0, 0.6893], ["Se", "2a", 0.1631, 0, 0.402], ["Se", "2a", 0.4975, 0, 0.7837], ["Se", "2a", 0.8455, 0, 0.1049]], "relaxed_in": "r²SCAN+rVV10", "before_relaxation": {"source": "a calculated one, made by putting other elements into a structure from the Materials Project or the Crystallography Open Database and relaxing it with the learned potential PET-OMat", "space_group": "Cm", "cell": {"a": 13.738, "b": 4.174, "c": 5.844, "beta": 115.16}, "sites": [["Cu", "2a", 0, 0, 0], ["Mn", "2a", 0.3417, 0, 0.3553], ["In", "2a", 0.6671, 0, 0.6908], ["Se", "2a", 0.165, 0, 0.4022], ["Se", "2a", 0.497, 0, 0.7833], ["Se", "2a", 0.8469, 0, 0.1108]]}}, "notes_on_the_results": {"notes": ["Through its 4 Se, Cu shares corners with 2 Cu (Cu–Se–Cu 118°), 5 Mn and 5 In. Through its 4 Se, Mn shares corners with 5 Cu, 2 Mn (Mn–Se–Mn 109°) and 5 In. Through its 4 Se, In shares corners with 5 Cu, 5 Mn and 2 In (In–Se–In 103°).", "The formation energy is relative to fcc Cu, antiferromagnetic δ-Mn (lower in r²SCAN+rVV10 than its usual form), fcc In and trigonal Se."]}, "run_times": {"relaxation_and_ground_state": ["r²SCAN+rVV10 single point (6 atoms, 64 k-points, spin-polarised): 18 s on 4 vCPUs (AMD EPYC).", "r²SCAN+rVV10 single point, 13 runs (spin-polarised): from 10 s (6 atoms, 400 k-points, light settings) to 46 s (12 atoms, 200 k-points, light settings) on 16 vCPUs (AMD EPYC), summing to 4.9 min.", "r²SCAN+rVV10 relaxation, 2 runs (spin-polarised): 23 s (12 atoms, 64 k-points, 4 steps) and 25 s (6 atoms, 243 k-points, 5 steps) on 16 vCPUs (AMD EPYC).", "r²SCAN+rVV10 single point with band energies, 3 runs (12 atoms, 144 k-points, spin-polarised): from 28 s (bands at 15 k-points) to 96 s (bands at 250 k-points) on 16 vCPUs (AMD EPYC), summing to 2.7 min.", "Together these used 2.3 vCPU-hours."]}}